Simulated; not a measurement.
{"formula": "W5B21", "space_group": "P6_3/m", "property": "the thermal expansion, the Grüneisen parameter, and the volume and bulk modulus when warm", "method": {"name": "quasi-harmonic phonons, starting from the crystal as relaxed in r²SCAN", "program": "The DFT code; the learned potential PET-OMAD; the learned potential PET-MAD; the learned potential PET-OMat", "settings": {"functional": "PBEsol", "axes": false}, "run_in": "PBEsol", "by_quantity": ["bulk modulus: PBEsol, Reuss's bound at 300 K, on the crystal relaxed again in that", "Grüneisen parameter: PBEsol, quasi-harmonic to first order, at 300 K, on the crystal relaxed again in that", "heat capacity: PBEsol, quasi-harmonic to first order, at constant pressure, with the electrons' part, if any, at 300 K, on the crystal relaxed again in that", "linear thermal expansion: PBEsol, quasi-harmonic to first order, at 300 K, on the crystal relaxed again in that; a mean over directions", "mean linear thermal expansion: PBEsol, quasi-harmonic to first order, on the crystal relaxed again in that; a mean over directions"], "in_general": "Phonons at a few wavevectors are calculated with the crystal pulled and pushed, after relaxing it in the chosen functional. Grüneisen's relation gives the expansion, at the volume of 0 K. Further anharmonicity and magnetic disorder are left out. For 50 simple crystals at 300 K, PBEsol and r²SCAN were typically 5–10% off measurement, and one time in ten a quarter off (Adachi, 2009; Corruccini and Gniewek, 1961; others). The DFT code gives the forces and stresses. Our own scripts take the compliance and the phonons by finite differences, and sum over the modes. Learned potentials, on structures that they relaxed, usually guide the choice of wavevectors and swelling.", "caveats": ["Learned potentials only chose its wavevectors and screened its stability.", "This first-order formula was chosen here over the full quasi-harmonic one because it matched measured expansions better, and this crystal may have been among those compared.", "The compound usually called WB₄ is really about WB₄.₂, with triangles of B in place of a third of the W on one site, at random. This is an ordered model of it. Stoichiometric WB₄, made under high pressure, is calculated apart."]}, "caution": "Some of these results are doubtful; see the notes after them.", "structure": {"cell": {"a": 8.969, "c": 6.346}, "sites": [["W", "2a", 0, 0, 0.25], ["W", "2c", "1/3", "2/3", 0.25], ["W", "6h", -0.0017, 0.3354, 0.25], ["B", "6h", 0.5478, 0.3364, 0.25], ["B", "12i", 0.1106, 0.2225, 0.0019], ["B", "12i", 0.1109, 0.5539, -0.0051], ["B", "12i", 0.2197, 0.4438, -0.0039]], "relaxed_in": "r²SCAN", "starting_structure": "a guess, made by ordering the partly filled sites of the structure that Lech et al. measured in 2015"}, "values": {"mean_linear_thermal_expansion_at_300_K_by_PBEsol_in_10⁻⁶/K": 4.3, "mean_linear_thermal_expansion_from_300_to_1000_K_by_PBEsol_in_10⁻⁶/K": 6.2, "mean_Grüneisen_parameter_at_300_K_by_PBEsol": 1.34, "thermal_pressure_coefficient_at_300_K_by_PBEsol_in_MPa/K": 3.7, "Reuss_bulk_modulus_at_300_K_by_PBEsol_in_GPa": "283.9 (and 293.8 at 0 K without vibrations)", "heat_capacity_at_constant_pressure_at_300_K_by_PBEsol_in_J/(K·mol_of_atoms)": 14.2, "volume_at_300_K_with_vibrations_by_PBEsol_in_Å³_per_atom": "8.53 (and 8.44 without them)", "mean_linear_thermal_expansion_at_300_K_in_the_full_quasi-harmonic_approximation_by_PBEsol_in_10⁻⁶/K": 4.4, "share_of_the_positive_part_of_the_expansion_at_300_K_that_modes_with_a_negative_Grüneisen_parameter_cancel_by_PBEsol_in_%": 0}, "notes_on_the_results": {"notes": ["Thermal expansion, quasi-harmonic to first order, in the DFT code with PBEsol, after relaxing the crystal again in that method, to 8.44 Å³ per atom. The phonons are frozen waves at 2 special wavevectors, in supercells of up to 104 atoms, with the crystal pulled and pushed by up to 0.8%. As a check, a set that samples the zone more coarsely (one special wavevector, in a supercell of 104 atoms) gives a mean coefficient of 4.3 × 10⁻⁶/K and a mean Grüneisen parameter of 1.32. Both sets were chosen by the learned potentials PET-OMAD and PET-MAD, which give 5.6 and 4.4 × 10⁻⁶/K for the mean coefficient, on structures that the potentials relaxed and DFT didn't.", "At 300 K the mean linear coefficient is 4.3 × 10⁻⁶/K. The mean coefficient is 1.5 at 100 K, 3.0 at 200 K, 5.2 at 400 K, 5.9 at 500 K, 6.5 at 700 K, 7.0 at 1000 K and 7.2 at 1300 K, and averages 6.2 from 300 to 1000 K. The modes and the stiffness are kept as at 0 K, so a real crystal's coefficient usually rises further when hot.", "At 300 K the coefficient is the mean Grüneisen parameter, 1.34, times the heat capacity, 2.76 J/(K cm³), over three times the bulk modulus, 285.7 GPa by Reuss's bound, all at the volume that zero-point motion gives at 0 K. The first two multiply to the thermal pressure coefficient, by which the pressure rises at fixed volume: 3.70 MPa/K. The full quasi-harmonic approximation, which lets the crystal soften as it swells and here, as a simplification, takes each frequency as a straight line in the strain, gives 4.4 × 10⁻⁶/K, which is no surer.", "The lowest third of the modes, at 259 cm⁻¹ on average and with 57% of their kinetic energy on W, have a Grüneisen parameter of 1.50, and add 2.5 × 10⁻⁶/K to the mean coefficient. For the middle third (574 cm⁻¹, 99% on B) those are 1.13 and 1.2, and for the highest (884 cm⁻¹, 100% on B) 1.28 and 0.7. In the coarser set of wavevectors the parameters differ from these by up to 0.05, and the frequencies by up to 1%. No mode at these wavevectors has a negative Grüneisen parameter.", "Zero-point motion changes the static crystal's volume by +0.87%, and warming to 300 K by a further +0.19%, which makes 8.53 Å³ per atom. That takes the bulk modulus from the static crystal's 293.8 GPa to 283.9. The heat capacity at 300 K is 14.1 J/(K·mol of atoms) at constant volume, and 14.2 at constant pressure. Of each, 0.1 is the electrons'.", "The calculated modes' frequencies follow, in cm⁻¹ at the volume of 0 K, with each one's Grüneisen parameter under an even pressure in brackets. At M, which stands for 50.0% of the zone: 95 (7.32), 98 (1.20), 104 (1.26), 106 (1.29), 110 (1.40), 128 (1.82), 130 (1.91), 138 (1.72), 144 (1.56), 152 (2.18), 152 (2.09), 153 (1.59), 155 (1.55), 157 (1.86), 160 (1.63), 164 (1.67), 165 (1.72), 166 (1.64), 168 (1.86), 168 (1.61), 174 (1.70), 179 (1.64), 179 (1.65), 181 (1.75), 182 (1.85), 185 (1.74), 190 (1.84), 193 (1.80), 199 (1.64), 203 (1.61), 242 (1.18), 251 (1.19), 255 (1.17), 307 (1.17), 319 (1.11), 328 (1.07), 391 (0.83), 392 (0.89), 401 (1.30), 413 (1.41), 417 (0.78), 428 (0.20), 432 (0.80), 433 (1.03), 444 (0.99), 445 (1.49), 450 (1.22), 456 (1.12), 458 (0.75), 471 (0.84), 471 (1.14), 473 (0.70), 478 (0.83), 481 (0.78), 486 (0.89), 488 (0.82), 490 (0.96), 497 (0.89), 497 (0.97), 501 (0.92), 503 (0.85), 506 (1.01), 507 (0.90), 513 (0.86), 517 (1.04), 518 (1.14), 518 (1.31), 526 (1.09), 526 (1.08), 533 (1.18), 538 (1.19), 539 (0.85), 543 (0.92), 546 (1.46), 553 (1.38), 554 (1.14), 559 (1.40), 559 (1.29), 562 (1.22), 573 (1.10), 581 (1.32), 585 (1.20), 588 (1.17), 594 (1.33), 596 (1.27), 598 (1.26), 601 (1.29), 607 (1.26), 609 (1.15), 611 (1.38), 625 (1.27), 626 (1.17), 634 (1.21), 634 (1.22), 636 (1.25), 649 (1.21), 651 (1.20), 656 (1.26), 680 (1.20), 682 (1.22), 693 (1.22), 699 (1.29), 711 (1.20), 715 (1.22), 719 (1.19), 724 (1.26), 739 (1.17), 748 (1.20), 748 (1.19), 757 (1.24), 774 (1.11), 783 (1.01), 786 (0.94), 792 (1.36), 793 (0.97), 809 (1.32), 813 (1.31), 821 (1.29), 829 (1.29), 838 (1.30), 841 (1.26), 844 (1.33), 846 (1.28), 855 (1.29), 856 (1.32), 856 (1.28), 882 (1.28), 884 (1.27), 888 (1.26), 891 (1.27), 900 (1.36), 906 (1.34), 916 (1.33), 918 (1.26), 923 (1.47), 928 (1.43), 930 (1.44), 933 (1.42), 933 (1.47), 934 (1.41), 936 (1.43), 937 (1.43), 939 (1.42), 943 (1.45), 975 (1.30), 977 (1.31), 982 (1.30), 982 (1.33), 983 (1.38), 984 (1.27), 993 (1.27), 998 (1.32), 999 (1.31), 1003 (1.31), 1004 (1.27), 1008 (1.26). At L, which stands for 50.0% of the zone: 2 × 122 (1.57), 2 × 126 (1.61), 2 × 136 (1.33), 2 × 139 (1.66), 2 × 145 (1.76), 2 × 147 (1.98), 2 × 161 (1.84), 2 × 165 (1.79), 2 × 170 (1.66), 2 × 177 (1.56), 2 × 179 (1.50), 2 × 183 (1.81), 2 × 186 (1.82), 2 × 189 (1.85), 2 × 205 (1.55), 2 × 259 (1.13), 2 × 274 (1.17), 2 × 283 (1.17), 2 × 408 (0.86), 2 × 419 (0.72), 2 × 427 (1.06), 2 × 442 (0.84), 2 × 451 (0.85), 2 × 458 (1.07), 2 × 468 (0.98), 2 × 471 (1.04), 2 × 478 (0.98), 2 × 482 (1.19), 2 × 490 (0.97), 2 × 503 (0.96), 2 × 509 (1.13), 2 × 511 (1.06), 2 × 517 (0.81), 2 × 525 (0.79), 2 × 529 (0.88), 2 × 544 (1.13), 2 × 550 (1.25), 2 × 559 (1.31), 2 × 564 (1.30), 2 × 569 (1.25), 2 × 576 (1.26), 2 × 591 (1.14), 2 × 595 (1.26), 2 × 607 (1.24), 2 × 619 (1.23), 2 × 622 (1.21), 2 × 625 (1.20), 2 × 631 (1.33), 2 × 642 (1.28), 2 × 673 (1.28), 2 × 680 (1.26), 2 × 725 (1.19), 2 × 731 (1.20), 2 × 735 (1.24), 2 × 740 (1.22), 2 × 779 (1.10), 2 × 782 (0.96), 2 × 805 (1.31), 2 × 815 (1.30), 2 × 833 (1.26), 2 × 840 (1.30), 2 × 849 (1.31), 2 × 855 (1.30), 2 × 883 (1.26), 2 × 888 (1.29), 2 × 902 (1.35), 2 × 919 (1.29), 2 × 930 (1.42), 2 × 931 (1.43), 2 × 933 (1.43), 2 × 938 (1.45), 2 × 941 (1.44), 2 × 978 (1.31), 2 × 980 (1.29), 2 × 982 (1.35), 2 × 999 (1.28), 2 × 1003 (1.26), 2 × 1006 (1.32).", "In DFT the crystal is stable at the wavevectors that were calculated, near the volume that zero-point motion gives it. The electrons are smeared by 0.25 eV, which can hide an instability that comes from states near the Fermi level. The crystal is stable throughout the zone in the learned potentials PET-OMAD and PET-MAD, on structures that the potentials relaxed and DFT didn't. But in the learned potential PET-OMat, which relaxes the structure in place of DFT, the crystal has an imaginary mode of 58i cm⁻¹ at rest or under a slight strain. None of the distortions that DFT tried, frozen in with nothing relaxed, lowers its energy noticeably. If it has a very soft mode after all, DFT's wavevectors miss what that adds. Left out are defects, melting and other changes of phase, and any anharmonicity beyond the modes' shift with strain."], "on_the_method": {"caveats": ["The crystal is stable throughout the zone in the learned potentials PET-OMAD and PET-MAD, on structures that the potentials relaxed and DFT didn't. But in the learned potential PET-OMat, which relaxes the structure in place of DFT, the crystal has an imaginary mode of 58i cm⁻¹ at rest or under a slight strain."]}}, "run_times": {"this_calculation": ["PBEsol single point (52 atoms, 36 k-points): 10 s on 4 vCPUs (AMD EPYC).", "PBEsol single point, 230 runs: from 10 s (52 atoms, 150 k-points) to 3.2 min (104 atoms, 48 k-points) on 16 vCPUs, summing to 3.8 h.", "PBEsol relaxation (52 atoms, 150 k-points, 5 steps): 20 s on 16 vCPUs (AMD EPYC).", "The learned potential PET-OMAD, relaxation, and quasi-harmonic phonons in supercells (52-atom unit cell): 2.6 min on 16 vCPUs (Intel Xeon).", "The learned potential PET-MAD, relaxation, and quasi-harmonic phonons in supercells (52-atom unit cell): 4.8 min on 16 vCPUs (Intel Xeon).", "The learned potential PET-OMat, relaxation, and quasi-harmonic phonons in supercells (52-atom unit cell): 2.7 min on 16 vCPUs (Intel Xeon).", "The learned potential PET-MAD, search for soft phonons and shears in small supercells, with nothing relaxed (52-atom unit cell, 4 irreducible q-points): 2.0 min on 4 vCPUs (Intel Xeon).", "The learned potential PET-OMat, search for soft phonons and shears in small supercells, with nothing relaxed (52-atom unit cell, 4 irreducible q-points): 86 s on 4 vCPUs (Intel Xeon).", "Together these used 64 vCPU-hours."]}}